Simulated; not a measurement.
{"fragment": "N(CH3)2", "formula": "C2H6N", "face": "RhAl(110)", "about": "Part of a network of reactions for the thermal atomic layer deposition of RhAl on itself. The slab was cut from the crystal at rev-vdW-DF2's lattice (a = 2.990 Å), and is 6.4 Å thick, with its lowest 50% of atoms held and Al and Rh outermost. In rev-vdW-DF2 it had the lowest surface energy of 8 endings of 5 low-index faces that aren't polar, each in its smallest cell, at chemical potentials midway between those of the film's equilibria with its two neighbouring solids. In rev-vdW-DF2's tests of this slab with Cl, CO and an adatom, a finer k-mesh than the energies' moved an energy of adsorption by up to 0.04 eV (2.3%), a wider cell (where the site was the same) by 0.009 eV (0.5%), and more held layers by 0.06 eV (3.7%), where the percentages are of those energies' mean size.", "method": "Plane-wave PAW DFT. rev-vdW-DF2 made the structures and vibrations, from starts that learned potentials proposed, and r²SCAN+rVV10, optB88-vdW and RPBE are single points on those structures. optB88-vdW is close kin to rev-vdW-DF2, so their agreement shows little, and RPBE has no dispersion, so it binds large fragments too weakly. A star marks what is adsorbed. Each fragment is alone in its cell on a clean face, where a film that grows is crowded and rough. Energies are electronic, with no zero-point energy unless they say so. The slab is Al32Rh32, with its lowest 32 atoms held, in a cell of 1.01 nm² by 22.5 Å, with a dipole correction. Its k-mesh is 2×2 shifted for structures and 3×3 for energies, which are extrapolated from a Gaussian smearing of 0.2 eV. Each energy had a search for lower electronic states. rev-vdW-DF2's also tested for a magnet, and the other methods have spin only where it found one. Free molecules and solids were relaxed in rev-vdW-DF2 too, in cells and meshes of their own, and each method has one cutoff for them and the slab. Atoms count as bonded within 1.22 times the sum of their covalent radii plus 0.1 Å, and hollows of different stacking aren't told apart. Wavenumbers are with the slab held still, so by the reduced mass the stretch of a bond to one of its atoms is too low, by up to about half where that atom is much the lighter.", "search": "The learned potential PET-MAD relaxed 112 starts, which were made by docking it at random sites. It then tried 64 changes to the lowest. Another learned potential relaxed 144 more starts. DFT relaxed 3 of the proposed structures.", "known_errors": ["Against 9 binding energies of H, O and small molecules on Ru, Rh and Ir, derived from measurements, the mean absolute error was 0.33 eV (29% of the mean size) in rev-vdW-DF2, 0.49 (43%) in r²SCAN+rVV10, 0.33 (29%) in optB88-vdW and 0.29 (25%) in RPBE. In rev-vdW-DF2, all of them were too strong. RPBE's error is mostly that of NH₃ and two alkanes, which it binds too weakly or not at all. In rev-vdW-DF2, 7 differences between them of over 0.2 eV (0.61 on average) were 25% off, and 100% had the right sign. So rev-vdW-DF2 missed our pass mark (0.2 eV and 25%, with differences under 50% off and 85% right in sign). Trends between faces are barely tested. No measured case had a halogen, a precursor or a large ligand, or was on Mo or a compound.", "A random 75 early fragments were searched again, about three times as hard and from another seed. In rev-vdW-DF2 that found a state over 0.1 eV lower (3% of a mean formation energy) in 6 of them, by at most 0.8 eV. The larger ones among them had had about 50 to 65 starts on PET-MAD, where later ones have 112."], "first_starts_that_became_something_else_on_PET-MAD": {"CH3NCH2* + H*": 11}, "formation_energy_eV": {"reaction": "2 CH4(g) + NH3(g) → N(CH3)2* + 2.5 H2(g)", "rev-vdW-DF2": 1.35, "r²SCAN+rVV10": 1.49, "optB88-vdW": 1.28, "RPBE": 2.56, "range": "1.28 eV, 77% of their mean size (0.21 eV without RPBE)", "signs": "agree"}, "in_rev-vdW-DF2": {"bonded": "N to 1 Al and 1 Rh", "bonds_to_the_slab_Å": {"N5–Al(s)": [1.95], "N5–Rh(s)": [2.28]}, "own_bonds_Å": {"C1–H2": 1.1, "C1–H3": 1.11, "C1–H4": 1.1, "C1–N5": 1.47, "N5–C6": 1.47, "C6–H7": 1.11, "C6–H8": 1.1, "C6–H9": 1.12}, "bader_charge_e": -0.62, "bader_charges_e": {"C1": 0.31, "H2": -0.03, "H3": 0.0, "H4": 0.01, "N5": -1.24, "C6": 0.31, "H7": 0.01, "H8": 0.01, "H9": -0.02}, "work_function_eV": {"clean": 5.05, "with_it": 4.41}, "d_band_centre_of_the_bonded_atoms_when_clean_eV": -1.61, "largest_move_of_a_slab_atom_Å": 0.21, "wavenumbers_cm-1": "104 118 152 238 249 261 294 401 502 896 1006 1054 1101 1116 1181 1348 1379 1398 1416 1427 1443 2718 2879 2892 2933 2946 2964", "poses_and_their_eV_above_it_on_the_structures_mesh": [["N to 1 Al and 1 Rh", 0.0], ["N to 2 Al", 0.28]], "structure_Å": "C1 0.00 0.00 2.67; H2 -0.16 0.98 2.20; H3 -0.73 -0.08 3.50; H4 1.02 -0.02 3.09; N5 -0.21 -1.10 1.71; C6 -0.19 -2.35 2.49; H7 -0.96 -2.32 3.28; H8 0.80 -2.52 2.95; H9 -0.42 -3.24 1.85; Al(s) -1.44 -0.98 0.20; Rh(s) 1.19 -1.15 -0.10"}, "run_times": ["a search for a fragment's poses with the learned potential PET-MAD (73 atoms): 298 s on 16 vCPUs (AMD EPYC).", "relaxations with a learned potential, and not DFT (73 atoms): 13 s on one shared H100.", "rev-vdW-DF2 relaxation of a slab, 4 runs (64 to 73 atoms): 21 to 94 s each on 16 vCPUs (AMD EPYC, Intel Xeon).", "rev-vdW-DF2 single point on a slab, with a search for lower electronic states, 3 runs (64 to 73 atoms): 12 to 161 s each on 16 vCPUs (AMD EPYC).", "r²SCAN+rVV10 single point on a slab, with a search for lower electronic states, 2 runs (64 to 73 atoms): 55 to 145 s each on 16 vCPUs (AMD EPYC, Intel Xeon).", "optB88-vdW single point on a slab, with a search for lower electronic states, 2 runs (64 to 73 atoms): 19 to 34 s each on 16 vCPUs (AMD EPYC).", "RPBE single point on a slab, with a search for lower electronic states, 2 runs (64 to 73 atoms): 16 to 24 s each on 16 vCPUs (AMD EPYC).", "rev-vdW-DF2 force constants of an adsorbate by finite differences in the DFT code, 2 runs (73 atoms): 338 to 420 s each on 16 vCPUs (AMD EPYC, Intel Xeon)."]}